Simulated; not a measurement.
{"formula": "NaClF6", "space_group": "C2/m", "property": "spin–orbit splittings at the band edges", "method": {"name": "r²SCAN with spin–orbit coupling", "program": "dft", "known_error": "In our tests on 11 semiconductors with no atom heavier than tellurium, r²SCAN's split-off energies were typically 5% under the measured ones (in Carrier and Wei, arXiv:cond-mat/0403409), while its gaps are usually too narrow, and its spin splittings have had only one test against measurement (Sakano et al., arXiv:1205.3005)."}, "notes": ["The bands, and so the gap, were made self-consistent with spin–orbit coupling, with no atom moved.", "The crystal has an inversion, which with time reversal keeps every level twofold, so no band's spins are split.", "Coordinates of k are in the reciprocal axes of the conventional cell.", "The remaining notes are on the crystal's structure and ground state.", "The gap of a halide in r²SCAN is typically 25 to 35% too narrow, by our tests."], "structure": {"cell": {"a": 9.602, "b": 5.822, "c": 5.343, "beta": 128.36}, "sites": [["Na", "2a", 0, 0, 0], ["Cl", "2d", 0, 0.5, 0.5], ["F", "4i", 0.2812, 0, 0.1223], ["F", "8j", 0.0688, 0.2832, 0.3602]], "relaxed_in": "r²SCAN", "starting_structure": "a calculated one, made by putting other elements into a structure from the Materials Project or the Crystallography Open Database and relaxing it with the learned potential PET-OMat"}, "values": {"r²SCAN_gap_without_the_coupling_eV": 3.68, "r²SCAN_gap_with_the_coupling_eV": 3.67, "valence_top_at": "near k = (1, 0.5, −0.5)", "conduction_bottom_at": "zone-boundary point k = (0, 0, 0.5)", "valence_spin_splitting_meV": 0, "valence_spin_splitting_coefficient_α_eV_Å": 0, "conduction_spin_splitting_meV": 0, "conduction_spin_splitting_coefficient_α_eV_Å": 0}, "ground_state": {"method": "r²SCAN", "program": "dft", "energy_above_hull_meV_per_atom": 51, "magnetic_order": "none"}, "notes_on_the_results": {"notes": ["Without the coupling, neither edge is a threefold level that lies clear of the other bands, so no split-off energy is given."]}, "run_times": {"this_property": ["r²SCAN+SOC single point with band energies (8 atoms, 72 k-points, with a search for the band edges over many further k-points): 5 s on 16 vCPUs (AMD EPYC)."]}}